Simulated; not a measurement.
{"formula": "Na2Ca3US6", "space_group": "C2/m", "property": "effective masses", "method": {"name": "r²SCAN without spin–orbit coupling or phonons, as the bare bands' conductivity masses, averaged over each edge's carriers at 300 K", "program": "The DFT code and BoltzTraP2 26.3.1"}, "notes": ["A carrier's mass is the harmonic mean over directions.", "The distance to the next band is the least at one k-point, among the states within 0.1 eV of the edge.", "The masses are averaged over magnetic domains.", "The moments are held in their order, which a real crystal may have lost at 300 K. Another order, even of nearly the same energy, can halve or double a heavy mass.", "Values are capped at 50 mₑ. A heavier mass is only rough, and the interpolation's noise can make it far too light.", "In reality an actinide's 5f bands are much changed by spin–orbit coupling and by correlation, which are left out, so the figures for any edge that is made of them are only a rough guide.", "The remaining notes are on the crystal's structure and ground state.", "A partly filled 5f shell has several states in r²SCAN, and a calculation can end in one that is up to 0.1 eV per atom above the lowest, with another gap and another ranking of the magnetic orders.", "The ground state's moments on uranium are the spins alone, without the orbital moments that spin–orbit coupling brings. The real moments on uranium, and their order, may be quite different, or they may vanish.", "r²SCAN puts the filled 5f levels of uranium too high and the empty ones too low, so the real gap may be much wider than r²SCAN's.", "r²SCAN can choose the wrong magnetic order, or give one to a crystal that really has none."], "caution": "Some of these results are doubtful; see the notes after them.", "structure": {"cell": {"a": 6.998, "b": 12.066, "c": 6.922, "beta": 109.45}, "sites": [["Na", "4g", 0, 0.1665, 0], ["Ca", "2c", 0, 0, 0.5], ["Ca", "4h", 0, 0.3292, 0.5], ["U", "2b", 0, 0.5, 0], ["S", "4i", 0.2681, 0, 0.2454], ["S", "8j", 0.2431, 0.3415, 0.2515]], "relaxed_in": "r²SCAN", "starting_structure": "a calculated one from the Alexandria database"}, "values": {"electron_mass_mₑ": 7.6, "electron_masses_by_direction_mₑ": {"at 7° from c": 3.3, "along b": 14, "at 7° from the normal to the bc plane": 43}, "electron_density_of_states_mass_mₑ": 6.3, "effective_density_of_conduction_states_at_300_K_per_cm3": 3.9e+20, "distance_to_the_next_conduction_band_of_its_spin_eV": 0.06, "hole_mass_mₑ": 12, "hole_masses_by_direction_mₑ": {"along c": 4.2, "along b": "over 50", "normal to the bc plane": "over 50"}, "hole_density_of_states_mass_mₑ": 9.3, "effective_density_of_valence_states_at_300_K_per_cm3": 7.1e+20, "distance_to_the_next_valence_band_of_its_spin_eV": 0.04}, "ground_state": {"method": "r²SCAN", "program": "dft", "energy_above_hull_meV_per_atom": 17, "magnetic_order": "antiferromagnetic"}, "notes_on_the_results": {"notes": ["Holes: 4.18 mₑ along c, 100 along b and 220 normal to the bc plane, with a harmonic mean of 11.8. Their density-of-states mass, with all bands and valleys, is 9.31 mₑ. At the edge's own wavevector, the next band of its spin lies 0.18 eV lower. Among the states within 0.1 eV of the edge, that vertical distance falls to about 0.04 eV.", "The gap of these bands, 0.90 eV, is well under HSE06's, 2.79, so their edges may be other states than the real ones, or have other shapes.", "The magnetic cell is twice as large as the crystal's primitive cell. That folds the bands, so the next band can be the same one, brought from another wavevector."], "on_the_method": {"known_error": "We have no test on magnets or on bands as narrow as its electrons' and holes', whose masses depend strongly on the functional, and whose real carriers often hop as small polarons."}}, "run_times": {"this_property": ["r²SCAN single point with band energies, 4 runs (24 atoms, 80 k-points, spin-polarised): from 71 s (bands at 55 k-points) to 4.7 min (bands at 320 k-points) on 16 vCPUs (Intel Xeon), summing to 12 min.", "BoltzTraP2, band interpolation and Boltzmann transport (24 atoms, 10 bands, 259 irreducible k-points): 3 s on 4 vCPUs (AMD EPYC).", "Together these used 3.3 vCPU-hours."]}}